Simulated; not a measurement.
{"formula": "Ag2GaSbS4", "space_group": "Pmn2_1", "property": "band gap", "method": {"name": "HSE06, without phonons or spin–orbit coupling, but for the values that name the coupling", "program": "dft", "known_error": "In our tests on 80 compounds of Cu or Ag, HSE06 missed the measured gap by 0.35 eV on average, and was usually too narrow."}, "notes": ["HSE06's band edges were sought on its k-mesh, at points where the ground state's bands lie at or near their edges, and where its own levels pointed to a narrower gap. So a place that symmetry doesn't fix is usually taken from those bands, and is only rough.", "The change that spin–orbit coupling makes to the gap is from HSE06 made self-consistent with it.", "Coordinates of k are in the reciprocal axes of the conventional cell."], "structure": {"cell": {"a": 9.024, "b": 6.586, "c": 6.236}, "sites": [["Ag", "4b", 0.2443, 0.1884, 0], ["Ga", "2a", 0, 0.3508, 0.4972], ["Sb", "2a", 0, 0.7246, 0.9722], ["S", "2a", 0, 0.3596, 0.8721], ["S", "2a", 0, 0.6798, 0.3718], ["S", "4b", 0.2118, 0.1937, 0.4049]], "relaxed_in": "r²SCAN", "starting_structure": "a calculated one from the Alexandria database"}, "values": {"band_gap_eV": 2.02, "gap_type": "indirect", "valence_top_at": "zone-boundary point k = (0.5, 0.5, 0.5)", "conduction_bottom_at": "near k = (0, 0.48, 0.4)", "least_direct_gap_eV": 2.3, "least_direct_gap_at": "near k = (0, 0.48, 0.4)", "band_gap_with_spin_orbit_eV": 1.99, "least_direct_gap_with_spin_orbit_eV": 2.27}, "ground_state": {"method": "r²SCAN", "program": "dft", "energy_above_hull_meV_per_atom": 62, "band_gap_eV": 1.47, "band_gap_with_spin_orbit_eV": 1.44, "magnetic_order": "none"}, "run_times": {"this_property": ["HSE06 single point with band energies, 2 runs (16 atoms): 28 s (18 k-points, bands at 3 k-points) and 59 s (54 k-points, bands at 9 k-points) on 16 vCPUs (AMD EPYC).", "HSE06+SOC single point with band energies (16 atoms, 18 k-points, bands at 3 k-points): 90 s on 32 vCPUs (AMD EPYC).", "Together these used 71 vCPU-minutes."]}}